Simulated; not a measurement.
{"material": "amorphous SiO₂/largely crystalline HfO₂ with an oxide layer of 75% Mg and 25% B", "family": "dipole layers between amorphous silica and largely crystalline hafnia", "design": {"dopant": "Mg", "codopant": "B", "share": 25}, "added_cations_1e14_per_cm2": {"B": 1.81, "Mg": 5.44}, "method": "Learned potentials made this structure. NEP89 quenched the two films, and PET-MAD relaxed them, and then, with every mass set to 25 u, melted the middle of the stack at 5000 K, held it at 3200 K for 4.5 ps, cooled it to 1400 K in 9 ps and then to 100 K, and relaxed it. r²SCAN at 500 eV (PAW, Γ point, dipole correction) then relaxed it for up to 12 steps, towards 0.12 eV/Å. Atoms tagged 0 stayed where the potentials put them, and those tagged 2 moved as one body. The undoped stacks' and crystalline oxides' values were calculated beforehand in the DFT code, with the same PAW files. A threshold shift is the vacuum step of a blank, which is the same stack with a layer of HfO₂, less this stack's.", "check_against_measurements": "This method missed its check: for six elements, differences between mean shifts were 0.32 V off, where 0.25 was allowed and predicting no change gives 0.44. That supports a large change's direction, and not its size. The other quantities are unchecked.", "limits": "There is no silicon channel, gate metal or fixed charge, and the layer was put at the interface by hand. The potentials have no explicit long-range electrostatics. PET-MAD's energies favour large dipoles more than r²SCAN's do, so it probably exaggerates differences between layers. The slab's free faces can set its gap. The melt's height is fixed by an assumed volume for each oxide, which the added thickness mostly repeats.", "note": "This is one small glass. Its step scatters from glass to glass by 0.6 to 1.2 V, depending on the layer, so only the mean of many is a prediction. A state's shares are as the DFT code divides it among the atoms, and another division would give other shares.", "zero_of_the_shifts": "The blank only adds HfO₂ to HfO₂, which should shift nothing, yet its vacuum step lies 0.26 ± 0.05 V from that of the stack with no layer, for an unknown cause. So the zero of these shifts is unsure by about that much, and those from the blank were mostly more negative than the measured ones. This layer's mean shift is negative from the blank and positive from the stack with no layer, so the calculation doesn't show which way it moves a threshold.", "threshold_shift_of_all_cells_V": {"mean": -0.248, "standard_error": 0.075, "cells": 127, "mean_from_the_stack_with_no_layer": 0.017}, "r2SCAN": {"vacuum_step_hafnia_less_silica_eV": -0.752, "slab_gap_eV": 4.357, "highest_filled_state_shares": {"O": 0.93, "Si": 0.05, "Hf": 0.0, "Mg": 0.01, "B": 0.0}, "lowest_empty_state_shares": {"O": 0.47, "Si": 0.02, "Hf": 0.45, "Mg": 0.05, "B": 0.0}, "threshold_shift_V": -0.887, "largest_force_left_eV_per_angstrom": 0.094, "dopants": {"B": {"effective_coordination_number": 2.98, "oxygen_bond_angstrom": 1.37, "share_of_its_oxygens_on_Si": 0.67, "share_of_its_oxygens_on_Hf": 0.33}, "Mg": {"effective_coordination_number": 3.77, "oxygen_bond_angstrom": 2.016, "share_of_its_oxygens_on_Si": 0.63, "share_of_its_oxygens_on_Hf": 0.42}}, "Si_O_Si_bridges": 41, "oxygens_on_one_Si": 14, "O_O_bonds": 0}, "HSE06_on_that_structure": {"vacuum_step_hafnia_less_silica_eV": -0.859, "slab_gap_eV": 5.451}, "structure_from_the_learned_potentials": {"cell_angstrom": [10.5, 10.5, 28.0], "elements": "O O Si O Si O Si O O O O Si O Si O O Si O O O O O O Si O O O O Si O O O Si Si Si O O Si O O Si O Si O O Si Si O O Si O Si Si O Si Si O O O O O O O O O O O Si O O Si Si O O Hf Hf O O O Hf Hf O O O O Hf Hf O Hf O Hf Hf O O O O O O O Hf Hf O O O O O O O O O Hf Hf O O O Hf Hf O O Hf O Hf O O O O Hf O Hf Hf O Hf Hf O O O O O Hf O Hf O O O O Mg O B Mg O B Mg Mg Mg O O O O O Mg O", "tags": "00001100111011010101000000110000100001011011001110101111010001100100101011122122111212212221211121221111211112211212122221222111222112221212122111111111111111111", "positions_angstrom": [[2.664, 7.051, 7.44], [5.564, 3.476, 7.911], [6.219, 0.589, 6.941], [2.446, 10.055, 8.851], [4.207, 4.309, 11.771], [5.909, 0.571, 10.458], [6.163, 3.412, 6.41], [1.375, 8.033, 5.407], [6.126, 10.125, 13.057], [6.566, 6.608, 9.945], [6.473, 3.504, 15.306], [8.824, 4.387, 7.228], [4.884, 5.886, 11.83], [2.522, 8.113, 14.972], [7.292, 1.156, 8.053], [0.514, 5.49, 10.689], [5.41, 6.345, 5.917], [3.966, 7.157, 9.753], [6.736, 7.254, 5.608], [0.202, 0.056, 9.933], [0.376, 8.959, 7.658], [8.032, 5.595, 7.908], [9.531, 3.603, 8.469], [0.558, 3.048, 8.491], [3.46, 4.846, 8.489], [6.916, 9.828, 6.206], [4.702, 3.716, 13.129], [3.725, 0.109, 11.974], [0.179, 8.973, 6.06], [4.008, 6.889, 5.223], [3.392, 2.081, 8.511], [5.607, 4.732, 5.593], [1.1, 4.085, 11.262], [7.649, 8.38, 6.398], [3.836, 6.4, 8.367], [9.908, 4.815, 6.088], [5.872, 1.86, 5.944], [9.452, 0.42, 10.879], [5.21, 6.528, 7.516], [0.966, 8.089, 10.095], [7.65, 2.987, 14.334], [7.77, 8.082, 8.009], [5.237, 7.066, 10.758], [9.086, 6.98, 10.002], [9.162, 8.438, 5.761], [3.307, 0.58, 7.889], [7.852, 6.809, 8.987], [9.845, 0.664, 12.374], [0.08, 3.424, 12.329], [0.934, 4.253, 5.982], [2.577, 4.398, 11.769], [4.21, 3.451, 8.775], [7.328, 0.756, 9.685], [5.241, 8.645, 17.076], [0.987, 9.396, 9.108], [5.196, 10.149, 11.662], [0.987, 2.714, 5.361], [4.634, 3.574, 10.359], [1.383, 4.032, 7.512], [1.86, 5.415, 5.349], [4.829, 0.07, 7.637], [1.12, 3.05, 9.983], [8.446, 1.814, 10.419], [2.594, 0.757, 6.434], [7.766, 3.491, 6.429], [7.56, 4.025, 13.067], [0.278, 0.039, 5.553], [2.464, 6.873, 5.82], [5.406, 8.54, 11.358], [0.528, 1.597, 7.742], [10.479, 7.009, 10.821], [1.073, 1.298, 6.212], [6.564, 10.168, 15.291], [2.433, 3.323, 19.102], [8.839, 5.229, 18.6], [2.551, 8.646, 22.356], [1.08, 8.649, 20.963], [2.494, 10.333, 18.5], [9.051, 8.657, 20.756], [2.553, 1.644, 22.356], [9.218, 8.667, 18.649], [10.201, 10.451, 19.156], [2.168, 4.947, 17.253], [1.405, 10.397, 22.777], [10.271, 1.652, 17.148], [2.552, 5.142, 22.354], [10.469, 3.395, 21.241], [2.288, 1.855, 17.021], [7.806, 5.148, 22.34], [3.85, 6.895, 22.726], [5.215, 6.896, 21.25], [3.58, 1.634, 18.646], [3.849, 10.395, 22.731], [7.733, 3.47, 18.856], [7.789, 10.128, 18.445], [7.794, 7.162, 18.324], [9.052, 1.646, 20.758], [7.429, 1.44, 13.87], [1.084, 5.145, 20.958], [5.213, 10.396, 21.253], [3.604, 5.124, 18.666], [4.978, 5.058, 17.164], [5.002, 10.405, 19.08], [10.256, 6.827, 19.073], [3.797, 8.65, 20.77], [2.429, 8.938, 16.4], [7.607, 5.131, 16.915], [4.961, 3.403, 19.094], [1.24, 8.346, 13.909], [6.327, 8.647, 20.957], [5.216, 3.395, 21.25], [1.048, 3.342, 17.639], [10.188, 3.411, 19.122], [6.329, 1.644, 20.964], [2.472, 7.078, 18.504], [10.47, 6.896, 21.239], [3.712, 8.686, 18.548], [9.102, 6.9, 22.709], [6.659, 10.394, 22.775], [7.804, 8.648, 22.342], [9.055, 5.148, 20.755], [6.158, 6.694, 17.138], [1.405, 3.396, 22.777], [9.1, 10.399, 22.719], [3.801, 1.643, 20.77], [10.206, 6.668, 14.731], [1.177, 0.12, 16.76], [10.474, 8.674, 17.083], [7.807, 1.645, 22.346], [10.467, 10.399, 21.243], [3.849, 3.392, 22.726], [6.204, 0.076, 17.308], [8.886, 1.587, 18.607], [6.329, 5.148, 20.956], [6.66, 3.4, 22.771], [1.408, 6.894, 22.772], [4.966, 6.865, 19.046], [9.1, 3.398, 22.712], [1.092, 6.761, 17.046], [3.801, 5.142, 20.77], [6.307, 3.382, 17.395], [1.083, 1.647, 20.961], [6.661, 6.898, 22.77], [7.482, 1.688, 17.12], [10.225, 5.095, 17.058], [8.711, 3.326, 11.689], [8.24, 9.986, 10.221], [0.192, 7.407, 13.71], [10.457, 1.845, 13.819], [3.699, 8.799, 14.143], [6.717, 0.316, 14.089], [5.808, 4.986, 14.056], [2.441, 10.223, 13.342], [5.543, 8.564, 14.594], [9.193, 3.141, 14.847], [4.975, 1.685, 17.167], [10.231, 7.322, 12.394], [2.406, 6.621, 15.485], [6.096, 6.757, 15.101], [9.188, 5.105, 15.377], [1.239, 0.578, 14.77]]}, "structure_after_r2SCAN": {"cell_angstrom": [10.5, 10.5, 28.0], "elements": "O O Si O Si O Si O O O O Si O Si O O Si O O O O O O Si O O O O Si O O O Si Si Si O O Si O O Si O Si O O Si Si O O Si O Si Si O Si Si O O O O O O O O O O O Si O O Si Si O O Hf Hf O O O Hf Hf O O O O Hf Hf O Hf O Hf Hf O O O O O O O Hf Hf O O O O O O O O O Hf Hf O O O Hf Hf O O Hf O Hf O O O O Hf O Hf Hf O Hf Hf O O O O O Hf O Hf O O O O Mg O B Mg O B Mg Mg Mg O O O O O Mg O", "tags": "00001100111011010101000000110000100001011011001110101111010001100100101011122122111212212221211121221111211112211212122221222111222112221212122111111111111111111", "positions_angstrom": [[2.664, 7.051, 7.44], [5.564, 3.476, 7.911], [6.219, 0.589, 6.941], [2.446, 10.055, 8.851], [4.26, 4.364, 11.727], [5.926, 0.664, 10.32], [6.163, 3.412, 6.41], [1.375, 8.033, 5.407], [6.151, 10.214, 12.814], [6.578, 6.576, 9.907], [6.655, 3.568, 14.94], [8.824, 4.387, 7.228], [4.97, 5.933, 11.817], [2.903, 8.15, 14.647], [7.292, 1.156, 8.053], [0.428, 5.411, 10.636], [5.41, 6.345, 5.917], [3.956, 7.128, 9.763], [6.736, 7.254, 5.608], [0.207, -0.02, 9.925], [0.376, 8.959, 7.658], [8.032, 5.595, 7.908], [9.531, 3.603, 8.469], [0.558, 3.048, 8.491], [3.46, 4.846, 8.489], [6.916, 9.828, 6.206], [4.741, 3.757, 13.073], [3.709, 0.153, 11.67], [0.179, 8.973, 6.06], [4.008, 6.889, 5.223], [3.392, 2.081, 8.511], [5.607, 4.732, 5.593], [1.192, 4.083, 11.216], [7.649, 8.38, 6.398], [3.836, 6.4, 8.367], [9.908, 4.815, 6.088], [5.872, 1.86, 5.944], [9.469, 0.348, 10.879], [5.21, 6.528, 7.516], [1.039, 8.003, 10.008], [7.781, 3.071, 13.926], [7.77, 8.082, 8.009], [5.271, 7.097, 10.711], [9.1, 7.0, 9.984], [9.162, 8.438, 5.761], [3.307, 0.58, 7.889], [7.866, 6.813, 8.978], [9.89, 0.493, 12.374], [0.232, 3.352, 12.268], [0.934, 4.253, 5.982], [2.64, 4.563, 11.661], [4.21, 3.451, 8.775], [7.384, 0.771, 9.657], [5.65, 8.663, 16.588], [1.013, 9.357, 9.094], [5.197, 10.205, 11.463], [0.987, 2.714, 5.361], [4.666, 3.598, 10.337], [1.383, 4.032, 7.512], [1.86, 5.415, 5.349], [4.829, 0.07, 7.637], [1.192, 3.04, 9.946], [8.559, 1.776, 10.372], [2.594, 0.757, 6.434], [7.766, 3.491, 6.429], [7.724, 4.159, 12.702], [0.278, 0.039, 5.553], [2.464, 6.873, 5.82], [5.476, 8.612, 11.148], [0.528, 1.597, 7.742], [10.518, 6.977, 10.75], [1.073, 1.298, 6.212], [7.043, 10.214, 14.89], [2.878, 3.326, 18.652], [9.259, 5.195, 18.167], [3.022, 8.632, 21.884], [1.552, 8.635, 20.49], [2.922, 10.305, 18.192], [9.523, 8.643, 20.283], [3.024, 1.63, 21.883], [9.634, 8.637, 18.194], [10.71, 10.453, 18.591], [2.56, 4.906, 16.783], [1.877, 10.383, 22.304], [10.625, 1.709, 16.654], [3.023, 5.128, 21.881], [10.94, 3.381, 20.768], [2.667, 1.763, 16.657], [8.277, 5.134, 21.868], [4.321, 6.881, 22.253], [5.686, 6.882, 20.778], [4.007, 1.61, 18.204], [4.32, 10.381, 22.258], [8.163, 3.466, 18.428], [8.253, 10.126, 17.986], [8.236, 7.16, 17.876], [9.523, 1.632, 20.286], [7.478, 1.576, 13.37], [1.555, 5.131, 20.485], [5.684, 10.382, 20.78], [3.991, 5.136, 18.208], [5.358, 5.083, 16.73], [5.454, 10.383, 18.623], [10.703, 6.786, 18.593], [4.269, 8.636, 20.298], [2.874, 8.982, 16.069], [7.982, 5.127, 16.501], [5.396, 3.391, 18.646], [1.544, 8.358, 13.647], [6.798, 8.634, 20.484], [5.687, 3.381, 20.777], [1.481, 3.297, 17.2], [10.629, 3.382, 18.681], [6.801, 1.63, 20.491], [2.905, 7.031, 18.034], [10.942, 6.883, 20.766], [4.113, 8.665, 18.074], [9.574, 6.886, 22.236], [7.13, 10.38, 22.302], [8.276, 8.634, 21.869], [9.526, 5.134, 20.283], [6.565, 6.7, 16.726], [1.876, 3.382, 22.304], [9.572, 10.385, 22.246], [4.273, 1.629, 20.297], [10.626, 6.642, 14.578], [1.487, 0.042, 16.548], [10.886, 8.614, 16.641], [8.278, 1.631, 21.873], [10.938, 10.385, 20.77], [4.321, 3.378, 22.253], [6.635, 0.08, 16.89], [9.3, 1.611, 18.14], [6.801, 5.134, 20.483], [7.131, 3.386, 22.299], [1.879, 6.88, 22.299], [5.409, 6.888, 18.585], [9.571, 3.384, 22.239], [1.434, 6.648, 16.596], [4.272, 5.128, 20.297], [6.682, 3.38, 16.99], [1.554, 1.634, 20.488], [7.132, 6.884, 22.297], [7.865, 1.707, 16.704], [10.602, 4.988, 16.622], [8.936, 3.461, 11.389], [8.222, 9.966, 10.22], [0.492, 7.432, 13.541], [10.545, 1.728, 13.753], [4.017, 8.843, 13.765], [6.918, 0.403, 13.709], [5.951, 5.093, 13.784], [2.503, 10.22, 13.071], [5.849, 8.642, 14.343], [9.292, 3.136, 14.513], [5.377, 1.661, 16.716], [10.351, 7.353, 12.313], [2.833, 6.643, 15.098], [6.465, 6.819, 14.713], [9.463, 5.062, 15.011], [1.43, 0.509, 14.546]]}, "run_times": ["melt and quench of 2 cells with the learned potential PET-MAD, 64 runs (161 atoms): 2,740 to 5,607 s each on 4 vCPUs (AMD EPYC, Intel Xeon).", "r²SCAN relaxation, 128 runs (161 atoms): 110 to 922 s each on 16 vCPUs (AMD EPYC, Intel Xeon).", "HSE06 single point, 4 runs (161 atoms): 529 to 701 s each on 16 vCPUs (AMD EPYC, Intel Xeon)."]}